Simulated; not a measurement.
{"material": "Ga0.75Sc0.25N with Y on 12.5% of the cation sites, stress-free", "series": ["Wurtzites with 6 Y on cation sites, in a cell of 48 formula units, stress-free: the host changes", "Ga0.75Sc0.25N with 6 X on cation sites, in a cell of 48 formula units, stress-free: the element X changes", "Ga0.75Sc0.25N with n Y on cation sites, in a cell of 48 formula units, stress-free: the number n changes"], "method": "Plane-wave PAW DFT in our DFT code, with static nuclei, in a neutral periodic cell of 48 formula units, Ga30Sc12Y6N48. Structures were searched with the learned potential PET-MAD, which also proposed the steps, and relaxed on r²SCAN+rVV10's forces at the k-point (¼, ¼, ¼). Values in r²SCAN, PBEsol and LDA are each relaxed again in that functional, on its own lattice, and HSE06's are single points on the r²SCAN+rVV10 structures. Energies, gaps and charges are taken on four k-points that include Γ, after a search for lower electronic states, which also tries spin in the main method, and in the others if the gap is narrow. A gap is between the last filled and the first empty level there, a defect's included. The smooth cutoff is centred at 570 eV, or 510 eV in HSE06. The cell's size and c/a are free, and it keeps its hexagonal or cubic shape. The cations are in one fixed quasi-random arrangement. Coordinations are Hoppe's effective ones, with their weighted bond lengths. The layered structure is the wurtzite's own cell, relaxed with each column's mean buckling held at zero, so it needn't be a minimum. Rock salt and zinc blende have a quasi-random arrangement of their own. Two cells' levels are lined up by the mean electrostatic potential at their N atoms. There is no vibrational, surface or interface energy.", "known_errors": ["The checks against measurements give mean differences, for r²SCAN+rVV10 unless another method is named. Our marks were set beforehand. A value's is in brackets, and changes between compositions or stresses have to be within 50% of their size, with 80% going the right way.", "The lattice constant a, against AlScN and GaScN films: 0.8% off on 13 values (mark 1%); the changes are 31% off; 9 of 9 go the right way. This met our marks.", "The ratio c/a, against AlScN, AlBN, GaScN and ZnMgO films: 0.9% off on 20 values (mark 1.5%); the changes are 33% off; 12 of 12 go the right way. This met our marks.", "The HSE06 gap, against AlScN, AlBN, AlYN and ZnMgO films: 12% off on 13 values (mark 10%); the changes are 39% off; 7 of 8 go the right way. This missed our marks.", "The dopant's share past which rock salt is lower than wurtzite, against where it first appears in films: 33% off on 4 values (mark 25%). This missed our marks. It's 49% against 35 to 40% in AlScN, 37% against 58% in ZnMgO, and 19% against 30% in AlCrN.", "Other dopants weren't checked, nor the effects of vacancies or strain.", "VASP's r²SCAN+rVV10 differs by 1% on 7 energies (of 339 meV per formula unit on average).", "In undoped crystals, on 33 energies (of 350 meV per formula unit on average), the differences from the RPA are 3% for r²SCAN+rVV10, 5% for r²SCAN, 9% for PBEsol, 6% for LDA and 4% for HSE06.", "A doped cell's stress-free phases are searched twice, the second time harder. So a lower form may remain.", "Another quasi-random arrangement of the dopants changed 36 energies between phases by 5% on average, and 27 meV per formula unit at most."], "energy_over_the_wurtzite_phase_meV_per_formula_unit": {"layered hexagonal (held flat)": {"r²SCAN+rVV10": 188.4, "r²SCAN": 197.9, "PBEsol": 166.9, "LDA": 168.1, "HSE06": 194.8, "methods_agree_on_the_sign": "yes"}, "rock salt": {"r²SCAN+rVV10": 349.0, "r²SCAN": 398.1, "PBEsol": 321.6, "LDA": 316.5, "HSE06": 407.3, "methods_agree_on_the_sign": "yes"}, "zinc blende": {"r²SCAN+rVV10": 78.1, "r²SCAN": 76.7, "PBEsol": 70.8, "LDA": 72.5, "HSE06": 81.6, "methods_agree_on_the_sign": "yes"}}, "lowest_of_these": {"r²SCAN+rVV10": "wurtzite", "r²SCAN": "wurtzite", "PBEsol": "wurtzite", "LDA": "wurtzite", "HSE06": "wurtzite"}, "changes": {"from": "GaN with Sc on 25% of the cation sites, stress-free", "the layered hexagonal (held flat) phase's energy over the wurtzite phase's, in meV per formula unit": {"r²SCAN+rVV10": -79.8, "r²SCAN": -80.9, "PBEsol": -81.4, "LDA": -84.0, "HSE06": -81.3, "methods_agree_on_the_sign": "yes"}, "the rock salt phase's energy over the wurtzite phase's, in meV per formula unit": {"r²SCAN+rVV10": -123.4, "r²SCAN": -130.7, "PBEsol": -125.2, "LDA": -127.1, "HSE06": -129.5, "methods_agree_on_the_sign": "yes"}, "the zinc blende phase's energy over the wurtzite phase's, in meV per formula unit": {"r²SCAN+rVV10": 26.2, "r²SCAN": 25.1, "PBEsol": 24.0, "LDA": 25.4, "HSE06": 25.0, "methods_agree_on_the_sign": "yes"}, "the wurtzite phase's gap, in eV": {"r²SCAN+rVV10": -0.2, "r²SCAN": -0.18, "PBEsol": -0.17, "LDA": -0.23, "HSE06": -0.25, "methods_agree_on_the_sign": "yes"}, "the wurtzite phase's last filled and first empty levels, in eV": {"HSE06": [-0.08, -0.32]}}, "phases": {"wurtzite": {"search": "PET-MAD relaxed 51 starts, of which 51 kept this phase, and r²SCAN+rVV10 refined 2.", "r²SCAN+rVV10": {"a_A": 3.363, "c_A": 5.183, "c_over_a": 1.541, "mean_u": 0.3933, "least_and_most_buckling_of_a_column_A": [0.37, 0.66], "volume_per_cation_site_A3": 25.39, "by_element": {"Ga": {"coordination": 4.0, "bond_A": 1.965, "bader_charge_e": 1.63}, "Y": {"coordination": 4.1, "bond_A": 2.225, "bader_charge_e": 1.99}, "Sc": {"coordination": 4.0, "bond_A": 2.09, "bader_charge_e": 1.89}, "N": {"coordination": 3.8, "bond_A": 2.008, "bader_charge_e": -1.74}}}, "r²SCAN": {"a_A": 3.368, "c_A": 5.207}, "PBEsol": {"a_A": 3.362, "c_A": 5.18}, "LDA": {"a_A": 3.334, "c_A": 5.124}, "gap_eV": {"r²SCAN+rVV10": 2.63, "r²SCAN": 2.65, "PBEsol": 2.21, "LDA": 2.36, "HSE06": 3.41}}, "layered hexagonal (held flat)": {"r²SCAN+rVV10": {"a_A": 3.499, "c_A": 4.631, "c_over_a": 1.324, "mean_u": 0.5, "least_and_most_buckling_of_a_column_A": [0.0, 0.0], "volume_per_cation_site_A3": 24.56, "by_element": {"Ga": {"coordination": 3.8, "bond_A": 1.996, "bader_charge_e": 1.65}, "Y": {"coordination": 4.8, "bond_A": 2.249, "bader_charge_e": 1.98}, "Sc": {"coordination": 4.6, "bond_A": 2.135, "bader_charge_e": 1.9}, "N": {"coordination": 4.0, "bond_A": 2.051, "bader_charge_e": -1.75}}}, "r²SCAN": {"a_A": 3.502, "c_A": 4.659}, "PBEsol": {"a_A": 3.501, "c_A": 4.616}, "LDA": {"a_A": 3.473, "c_A": 4.566}, "gap_eV": {"r²SCAN+rVV10": 1.8, "r²SCAN": 1.8, "PBEsol": 1.4, "LDA": 1.58, "HSE06": 2.53}, "last_filled_and_first_empty_levels'_shifts_from_the_wurtzite_phase_eV": {"HSE06": [0.8, -0.08]}}, "rock salt": {"search": "PET-MAD relaxed 59 starts, of which 59 kept this phase, and r²SCAN+rVV10 refined 5.", "r²SCAN+rVV10": {"a_A": 4.411, "volume_per_cation_site_A3": 21.46, "by_element": {"Ga": {"coordination": 5.2, "bond_A": 2.11, "bader_charge_e": 1.66}, "Sc": {"coordination": 5.8, "bond_A": 2.213, "bader_charge_e": 1.92}, "Y": {"coordination": 5.8, "bond_A": 2.317, "bader_charge_e": 2.0}, "N": {"coordination": 5.3, "bond_A": 2.154, "bader_charge_e": -1.77}}}, "r²SCAN": {"a_A": 4.433}, "PBEsol": {"a_A": 4.403}, "LDA": {"a_A": 4.364}, "gap_eV": {"r²SCAN+rVV10": 2.0, "r²SCAN": 2.04, "PBEsol": 1.53, "LDA": 1.47, "HSE06": 2.77}, "last_filled_and_first_empty_levels'_shifts_from_the_wurtzite_phase_eV": {"HSE06": [0.57, -0.08]}}, "zinc blende": {"search": "PET-MAD relaxed 51 starts, of which 51 kept this phase, and r²SCAN+rVV10 refined 2.", "r²SCAN+rVV10": {"a_A": 4.676, "volume_per_cation_site_A3": 25.56, "by_element": {"Ga": {"coordination": 4.0, "bond_A": 1.97, "bader_charge_e": 1.61}, "Sc": {"coordination": 4.0, "bond_A": 2.079, "bader_charge_e": 1.87}, "Y": {"coordination": 4.0, "bond_A": 2.215, "bader_charge_e": 1.96}, "N": {"coordination": 3.8, "bond_A": 2.012, "bader_charge_e": -1.72}}}, "r²SCAN": {"a_A": 4.686}, "PBEsol": {"a_A": 4.674}, "LDA": {"a_A": 4.632}, "gap_eV": {"r²SCAN+rVV10": 2.54, "r²SCAN": 2.54, "PBEsol": 2.11, "LDA": 2.26, "HSE06": 3.36}, "last_filled_and_first_empty_levels'_shifts_from_the_wurtzite_phase_eV": {"HSE06": [-0.13, -0.18]}}}, "r²SCAN+rVV10_structure_of_the_wurtzite_phase": {"cell_A": [[10.089, 0.0, 0.0], [0.0, 11.65, 0.0], [0.0, 0.0, 10.367]], "fractional_positions": {"Ga": "0.0020 0.0021 0.0028; 0.1651 0.2467 0.0136; 0.9927 0.1586 0.2490; 0.1678 0.4128 0.2498; 0.9910 0.0009 0.5027; 0.9992 0.1551 0.7566; 0.0003 0.4872 0.0096; 0.1598 0.9218 0.2565; 0.0058 0.5115 0.5027; 0.1597 0.7563 0.5121; 0.9924 0.6732 0.7627; 0.1619 0.9204 0.7490; 0.3428 0.1661 0.2593; 0.5050 0.4080 0.2608; 0.5113 0.2431 0.5060; 0.3349 0.4984 0.0162; 0.4970 0.7583 0.9996; 0.5082 0.9219 0.2551; 0.5028 0.7535 0.5035; 0.5015 0.9167 0.7493; 0.8403 0.2435 0.0027; 0.6654 0.1635 0.2533; 0.6698 0.0037 0.5055; 0.8289 0.2341 0.5029; 0.6732 0.1579 0.7526; 0.8305 0.7608 0.0057; 0.8293 0.9298 0.2522; 0.6621 0.5003 0.5071; 0.6691 0.6820 0.7599; 0.8380 0.9184 0.7568", "Y": "0.1615 0.2467 0.4818; 0.1719 0.4182 0.7583; 0.0030 0.6687 0.2312; 0.8390 0.4090 0.7237; 0.6688 0.5001 0.9833; 0.8241 0.7530 0.4987", "Sc": "0.1657 0.7540 0.9793; 0.3263 0.9987 0.0112; 0.4968 0.2496 0.9962; 0.3381 0.9878 0.4842; 0.3315 0.1554 0.7441; 0.4975 0.4163 0.7331; 0.3333 0.6815 0.2447; 0.3380 0.5110 0.4782; 0.3418 0.6730 0.7414; 0.6690 0.9991 0.9930; 0.8308 0.4040 0.2617; 0.6552 0.6674 0.2402", "N": "0.9998 0.0002 0.1912; 0.1683 0.2428 0.2104; 0.9787 0.1554 0.4337; 0.1596 0.4319 0.4400; 0.9983 0.9962 0.6922; 0.1554 0.2359 0.6958; 0.0033 0.1644 0.9485; 0.1710 0.4146 0.9741; 0.0021 0.4800 0.1963; 0.1764 0.7725 0.1770; 0.0120 0.6684 0.4455; 0.1470 0.9152 0.4447; 0.0069 0.5235 0.6896; 0.1558 0.7562 0.7094; 0.9858 0.6577 0.9610; 0.1574 0.9266 0.9362; 0.3339 0.0018 0.2191; 0.5020 0.2479 0.2004; 0.3556 0.1621 0.4491; 0.5114 0.4055 0.4541; 0.3330 0.9837 0.6879; 0.5129 0.2382 0.6961; 0.3222 0.1666 0.9482; 0.4778 0.4158 0.9338; 0.3391 0.4947 0.2124; 0.4971 0.7680 0.1866; 0.3296 0.6927 0.4514; 0.5222 0.9109 0.4425; 0.3398 0.5096 0.6746; 0.5157 0.7597 0.6911; 0.3430 0.6597 0.9492; 0.4926 0.9155 0.9376; 0.6637 0.0056 0.1939; 0.8310 0.2351 0.1919; 0.6665 0.1638 0.4429; 0.8334 0.4143 0.4715; 0.6687 0.9954 0.6989; 0.8365 0.2194 0.6875; 0.6767 0.1711 0.9401; 0.8539 0.4008 0.9426; 0.6614 0.4903 0.1986; 0.8195 0.7689 0.1988; 0.6426 0.6530 0.4390; 0.8293 0.9344 0.4393; 0.6609 0.5201 0.7063; 0.8346 0.7564 0.7129; 0.6657 0.6902 0.9504; 0.8466 0.9180 0.9448"}}, "run_times": ["one phase's search with PET-MAD, and its r²SCAN+rVV10 relaxations in our DFT code, 6 runs (96 atoms): 162 to 1,181 s each on 8 vCPUs (AMD EPYC, Intel Xeon).", "one route's r²SCAN+rVV10 relaxations and elastic bands in our DFT code, with starts and steps from PET-MAD (96 atoms): 2,490 s on 8 vCPUs (Intel Xeon).", "r²SCAN+rVV10 single points in our DFT code, with a search for lower electronic states and Bader charges (96 atoms): 781 s on 8 vCPUs (AMD EPYC).", "the phases, bands and saddle relaxed again in r²SCAN, in our DFT code, with steps from PET-MAD (96 atoms): 812 s on 8 vCPUs (Intel Xeon).", "r²SCAN single points in our DFT code, with a search for lower electronic states (96 atoms): 698 s on 8 vCPUs (AMD EPYC).", "the phases, bands and saddle relaxed again in PBEsol, in our DFT code, with steps from PET-MAD (96 atoms): 404 s on 8 vCPUs (AMD EPYC).", "PBEsol single points in our DFT code, with a search for lower electronic states (96 atoms): 86 s on 8 vCPUs (AMD EPYC).", "the phases, bands and saddle relaxed again in LDA, in our DFT code, with steps from PET-MAD (96 atoms): 731 s on 8 vCPUs (Intel Xeon).", "LDA single points in our DFT code, with a search for lower electronic states (96 atoms): 101 s on 8 vCPUs (AMD EPYC).", "HSE06 single points in our DFT code, with a search for lower electronic states (96 atoms): 1,748 s on 16 vCPUs (Intel Xeon)."]}